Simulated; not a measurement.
{"formula": "Ba2CoIr", "space_group": "R3m", "property": "relaxed structure and formation energy", "method": {"name": "r²SCAN+rVV10", "program": "dft", "known_error": "On layered crystals in our tests, it missed measured formation enthalpies by 0.08 eV per atom and volumes by 1.9% on average. Its competing phases and elements may have used any of our builds. Put on one zero, their energies agreed within 0.13 meV per atom in nine of ten, but about one magnetic run in fifty ended in another state."}, "notes": ["A learned potential took the relaxation's first steps, and DFT finished it. No distortion of lower symmetry was looked for, except any that an order of spins or orbitals brings, so the crystal may be unstable against one.", "The values with spin–orbit coupling rest on a further run, with no atom moved and the spins started along c. All the others leave it out.", "The hull is built from a list of measured and predicted phases of these elements, in the same method. Most of those were relaxed by a learned potential and then loosely by DFT, which in a few left the potential's cell as it was.", "In our tests the cohesive energies of 22 transition metals missed by 0.4 eV per atom on average, and a compound carries its elements' errors in proportion.", "The states at the Fermi level are averaged over about 0.1 eV.", "A label such as Ba1 counts that element's sites, in the structure's order.", "Our list of phases has no other structure of this formula, so none was compared.", "r²SCAN puts the magnetic metals Cr, Fe and Co too low in energy beside many of their compounds, so one that has been made can seem unstable, most of all where that element is among its competing phases. In our tests, the formation energies of CoSb, Co₂P, Zr₂Co, HfCo₂, FeGe, FeSi and Cr₃Si lay about 0.1 to 0.2 eV per atom above measured ones, but those of Pt's alloys with Cr or Fe (CrPt₃, FePt, FePt₃ and Fe₃Pt) lay about as far below.", "r²SCAN+rVV10 can give a metal moments that are too large, or that the real one lacks, and can choose the wrong order."], "caution": "Some of these results are doubtful; see the notes after them.", "structure": {"cell": {"a": 4.218, "c": 25.637}, "sites": [["Ba", "3a", 0, 0, 0], ["Ba", "3a", 0, 0, 0.1694], ["Co", "3a", 0, 0, 0.4179], ["Ir", "3a", 0, 0, 0.7515]], "relaxed_in": "r²SCAN+rVV10", "before_relaxation": {"source": "a calculated one from the Alexandria database", "space_group": "R3m", "cell": {"a": 4.279, "c": 25.813}, "sites": [["Ba", "3a", 0, 0, 0], ["Ba", "3a", 0, 0, 0.1664], ["Co", "3a", 0, 0, 0.4164], ["Ir", "3a", 0, 0, 0.75]]}}, "values": {"formation_energy_eV_per_atom": -0.068, "energy_above_hull_meV_per_atom": 106, "cohesive_energy_eV_per_atom": 4.33, "band_gap_eV": 0.0, "states_at_fermi_level_per_eV_per_atom": 0.48, "unenhanced_sommerfeld_coefficient_mJ_per_K2_per_mol_of_atoms": 1.13, "density_g_per_cm3": 6.63, "volume_Å3_per_atom": 32.92, "magnetic_order": "ferromagnetic", "kind_of_order_is_decided_in_this_method": true, "net_moment_μB_per_formula_unit": 2.36, "formation_energy_with_spin_orbit_eV_per_atom": -0.061, "band_gap_with_spin_orbit_eV": 0.0, "states_at_fermi_level_with_spin_orbit_per_eV_per_atom": 0.43, "dimensions_of_bonding": 2, "is_polar": true, "nearest_neighbours_Å": {"Co–Ir": 2.44, "Ba–Co": 3.26, "Ba–Ir": 3.26}, "neighbours": {"Ba1": "3 Co at 3.26 Å, 3 Ir at 3.26 Å and 7 Ba (6 at 4.22 and 1 at 4.34 Å)", "Ba2": "3 Ir at 3.26 Å, 3 Co at 3.27 Å and 7 Ba (6 at 4.22 and 1 at 4.34 Å)", "Co": "3 Ir at 2.44 Å and 6 Ba (3 at 3.26 and 3 at 3.27 Å)", "Ir": "3 Co at 2.44 Å and 6 Ba at 3.26 Å"}, "lowest_mixture_of_other_formulas": [{"formula": "Ba8Ir7", "space_group": "P-6m2", "share_of_atoms": 0.441, "formation_energy_eV_per_atom": -0.282, "structure_is_from": "our own calculations"}, {"formula": "Ba6Ir", "space_group": "Pnma", "share_of_atoms": 0.309, "formation_energy_eV_per_atom": -0.159, "structure_is_from": "Alexandria"}, {"formula": "Co", "share_of_atoms": 0.25}], "energy_above_that_mixture_meV_per_atom": 106}, "notes_on_the_results": {"notes": ["In a separate calculation of its elastic constants at 0 K, a strain lowered the structure's energy, so it came out mechanically unstable. These values are for it undistorted.", "The strongest bonds, judged by their lengths, form layers, and the shortest contact between those is Ba–Ba at 4.86 Å.", "The formation energy is relative to bcc Ba, ferromagnetic fcc Co (lower in r²SCAN+rVV10 than its usual form) and fcc Ir."]}, "run_times": {"relaxation_and_ground_state": ["The learned potential PET-OMat, first guess at the structure, which DFT may not use (4 atoms): 14 s on 4 vCPUs (Intel Xeon).", "r²SCAN+rVV10 single point, 7 runs: from 20 s (4 atoms, 81 k-points, spin-polarised) to 63 s (8 atoms, 196 k-points, spin-polarised, light settings) on 4 vCPUs (Intel Xeon), summing to 3.9 min.", "r²SCAN+rVV10 single point, 4 runs (spin-polarised, light settings): from 11 s (16 atoms, 100 k-points) to 20 s (16 atoms, 108 k-points) on 16 vCPUs, summing to 67 s.", "r²SCAN+rVV10 relaxation, 9 runs (spin-polarised): from 10 s (4 atoms, 338 k-points, 5 steps) to 1.8 min (16 atoms, 100 k-points, 6 steps) on 16 vCPUs, summing to 8.3 min.", "r²SCAN+rVV10 single point with band energies (4 atoms, 2,000 k-points, bands at 208 k-points, spin-polarised): 20 s on 16 vCPUs (AMD EPYC).", "r²SCAN+rVV10 single point with density of states (4 atoms, 1,323 k-points, spin-polarised): 19 s on 16 vCPUs (AMD EPYC).", "r²SCAN+rVV10+SOC single point with density of states (4 atoms, 1,323 k-points): 28 s on 16 vCPUs (AMD EPYC).", "Together these used 3.1 vCPU-hours."]}}